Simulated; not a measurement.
{"formula": "Ag7In2Sn2", "space_group": "C2/m", "property": "optical response and colour of a metal", "method": {"name": "r²SCAN", "program": "dft", "known_error": "In our tests on 21 metals, its reflectance near 633 nm missed the measured one by 4 percentage points in the median, but by 19 to 28 in copper, TiN and AuAl₂, and in an earlier test by 38 in VN."}, "notes": ["The spectrum is that of independent particles, without local fields or spin–orbit coupling. The free electrons' damping isn't calculated, but taken as 0.1 eV. The transitions between bands are smeared by 0.1 eV, and their lifetimes, which would smooth peaks and dips, are left out.", "A reflectance is a flat surface's at normal incidence, and the colour is that of its mirror reflection in daylight. They and ε are means over polarisations. The film is free-standing and has that mean ε, and the sunlight is AM1.5G. The sphere is far smaller than the wavelength, and a value for a range is a mean over photon energy.", "r²SCAN puts the filled d bands of Ag too high, so any transitions from them begin too low, in a true metal by some tenths of an eV.", "The lowest plasmon is taken as the first energy at which ε₁ rises through zero with an ε₂ under 2, or under 5 if that zero is sharp. The strongest peak of energy loss can lie far higher. Over 8 eV ε₁ often grazes zero, so the plasmon can be many eV wide, and another zero could have counted. Its energy hasn't been tested against measurement.", "The remaining notes are on the crystal's structure and ground state.", "r²SCAN puts grey tin, the reference for Sn, about 0.1 eV per atom too far below white tin, the metal (against the real difference in Mehl et al., arXiv:2010.07168). So a metal's formation energy can be about 0.1 eV too high for each Sn atom, as our fit to measured intermetallics also finds, with a wide scatter. That changes its energy above the hull only where elemental Sn is a competing phase."], "values": {"unscreened_plasma_energy_of_free_electrons_eV": 5.79, "least_unscreened_plasma_energy_over_polarisations_eV": 5.37, "polarisation_of_plasmon_and_onset": "in the direction in which the crystal conducts best", "lowest_plasmon_eV": 10.09, "interband_onset_eV": null, "reflectance_percent": {"450 nm": 73, "550 nm": 73, "633 nm": 75, "650 nm": 75}, "permittivity_at_633_nm": {"ε1": -19, "ε2": 20}, "interband_ε2": {"0.5 eV": 118, "0.75 eV": 76, "1 eV": 53, "1.25 eV": 38, "1.5 eV": 28, "2 eV": 19, "3 eV": 7.9, "5 eV": 2.9}, "plasmonic_quality_−ε1/ε2_at_633_nm": 0.95, "colour_CIELAB": {"L*": 89, "a*": 1, "b*": 0, "C*": 1}, "sunlight_absorbed_by_an_opaque_piece_percent": 23, "daylight_through_a_10_nm_film_percent": 21, "width_of_hyperbolic_range_eV": 0.0, "absorption_of_a_small_sphere_in_water_um2_per_um3": {"400 to 700 nm": 12, "700 to 1350 nm": 2.7}, "mean_interband_ε2_from_800_to_2500_nm": 58}, "structure": {"cell": {"a": 9.073, "b": 7.654, "c": 7.383, "beta": 115.41}, "sites": [["Ag", "2a", 0, 0, 0], ["Ag", "4i", 0.2207, 0, 0.4326], ["Ag", "8j", 0.1447, 0.3122, 0.1973], ["In", "4i", 0.3411, 0, 0.1291], ["Sn", "4h", 0, 0.2341, 0.5]], "relaxed_in": "r²SCAN", "starting_structure": "a calculated one from the Alexandria database"}, "ground_state": {"method": "r²SCAN", "program": "dft", "energy_above_hull_meV_per_atom": 123, "magnetic_order": "none"}, "notes_on_the_results": {"notes": ["The free electrons' plasma energy is 5.79 eV (6.4 at 31° from a, 5.5 along b and 5.4 at 56° from c). The plasmon is given for light polarised in the direction in which the crystal conducts best. With the transitions between bands, the lowest plasmon lies at 10.09 eV, where that polarisation's ε₁ rises through zero and ε₂, with the free electrons' part, is 1.0.", "For light polarised in the direction in which the crystal conducts best, the ε₂ of the transitions between bands is already over 1 at 0.3 eV, the lowest energy that is looked at, so no onset is given. A clear window, in which it stays under 1 just above the plasmon, is looked for only where the plasmon lies under 5 eV.", "The absorption of a small sphere of it in water has no strong, clear peak between 0.5 and 5 eV, but rises to 169 μm² per μm³ by 5 eV. The sphere's plasmon needs ε₁ near −3.5 and a small ε₂."]}, "run_times": {"this_property": ["r²SCAN single point with independent-particle optics (11 atoms, 300 k-points, 162 bands, k·p interpolation between the k-points): 2.0 min on 16 vCPUs (Intel Xeon)."]}}